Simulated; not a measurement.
{"material": "amorphous SiO₂/largely crystalline HfO₂ with an oxide layer of 50% V and 50% Y, at 3.6×10¹⁴ cations/cm²", "family": "thinner and thicker dipole layers between amorphous silica and largely crystalline hafnia", "design": {"dopant": "V", "codopant": "Y", "share": 50, "cations": 4}, "added_cations_1e14_per_cm2": {"V": 1.81, "Y": 1.81}, "method": "Learned potentials made this structure. NEP89 quenched the two films, and PET-MAD relaxed them, and then, with every mass set to 25 u, melted the middle of the stack at 5000 K, held it at 3200 K for 4.5 ps, cooled it to 1400 K in 9 ps and then to 100 K, and relaxed it. r²SCAN at 500 eV (PAW, Γ point, dipole correction) then relaxed it for up to 12 steps, towards 0.12 eV/Å. Atoms tagged 0 stayed where the potentials put them, and those tagged 2 moved as one body. The undoped stacks' and crystalline oxides' values were calculated beforehand in the DFT code, with the same PAW files. A threshold shift is the vacuum step of a blank, which is the same stack with a layer of HfO₂, less this stack's. The blank's layer has as many cations as this one. What HSE06 adds to the blank is taken from a blank with eight. No cell was tested for whether bonds still join the silica to the hafnia.", "check_against_measurements": "At this dose the method failed its check. With La, Al and Y, mean shifts from the blank were 0.165 V off, where predicting no shift gives 0.166, though the three came out in the measured order. From the stack with no layer, which wasn't the check's zero, they were 0.05 V off. The measured values were interpolated or scaled from other doses, and the other elements and quantities are unchecked at this one. No measured shift was compared for V. Measured with Y alone, in other stacks: −0.14 V for 0.1 nm of its oxide, and −0.22 V for 0.7 nm (Zheng et al., IEEE Transactions on Electron Devices, 2022).", "limits": "There is no silicon channel, gate metal or fixed charge, and the layer was put at the interface by hand. The potentials have no explicit long-range electrostatics. PET-MAD's energies favour large dipoles more than r²SCAN's do, so it probably exaggerates differences between layers. The slab's free faces can set its gap. The melt's height is fixed by an assumed volume for each oxide, which the added thickness mostly repeats.", "note": "This is one small glass. Its step scatters from glass to glass by 0.6 to 1.2 V, depending on the layer, so only the mean of many is a prediction. A state's shares are as the DFT code divides it among the atoms, and another division would give other shares.", "zero_of_the_shifts": "The blank only adds HfO₂ to HfO₂, which should shift nothing, yet its vacuum step lies 0.21 ± 0.05 V from that of the stack with no layer, for an unknown cause. So the zero of these shifts is unsure by about that much, and those from the blank were mostly more negative than the measured ones. This layer's mean shift is negative from the blank and positive from the stack with no layer, so the calculation doesn't show which way it moves a threshold.", "threshold_shift_of_all_cells_V": {"mean": -0.202, "standard_error": 0.075, "cells": 128, "mean_from_the_stack_with_no_layer": 0.011}, "r2SCAN": {"vacuum_step_hafnia_less_silica_eV": -2.377, "slab_gap_eV": 1.196, "highest_filled_state_shares": {"O": 0.95, "Si": 0.04, "Hf": 0.0, "V": 0.0, "Y": 0.01}, "lowest_empty_state_shares": {"O": 0.24, "Si": 0.0, "Hf": 0.03, "V": 0.73, "Y": 0.0}, "threshold_shift_V": 0.59, "largest_force_left_eV_per_angstrom": 0.104, "dopants": {"V": {"effective_coordination_number": 4.25, "oxygen_bond_angstrom": 1.775, "share_of_its_oxygens_on_Si": 0.3, "share_of_its_oxygens_on_Hf": 0.8}, "Y": {"effective_coordination_number": 4.8, "oxygen_bond_angstrom": 2.214, "share_of_its_oxygens_on_Si": 0.82, "share_of_its_oxygens_on_Hf": 0.45}}, "Si_O_Si_bridges": 41, "oxygens_on_one_Si": 14, "O_O_bonds": 0}, "structure_from_the_learned_potentials": {"cell_angstrom": [10.5, 10.5, 28.0], "elements": "O O O O O Si Si O Si Si Si Si O O O O O O Si O O O Si O Si Si O Si Si O O O O O O Si O O O O Si O O O O Si Si Si O O O Si Si Si O O O O O O O Si O O O Si O O Si Si O O Hf O O O Hf Hf O O O O Hf O O Hf O O Hf O Hf O O O Hf O O O O O Hf Hf O O O O O O O Hf O O O O O O O Hf Hf Hf Hf O O O O O Hf O O Hf Hf O O Hf Hf O O Hf Hf O Hf Hf O O V O Y O O O V O O Y O O", "tags": "000111011101001011000011101100111010001100010100101011000010011110001111122112112121112111222211122221122222211211121122211122222212112112111221111111111111", "positions_angstrom": [[0.65, 7.372, 8.788], [7.923, 1.244, 9.016], [8.606, 9.774, 6.003], [8.81, 8.928, 13.138], [3.283, 9.804, 10.714], [7.697, 6.757, 10.214], [7.054, 9.508, 6.446], [6.246, 6.91, 11.02], [7.929, 2.851, 9.381], [5.046, 6.257, 11.967], [3.577, 5.791, 7.378], [10.062, 8.079, 13.859], [9.646, 9.429, 8.311], [1.666, 3.479, 5.451], [8.809, 7.96, 10.274], [0.365, 2.667, 7.549], [10.363, 4.16, 12.505], [4.359, 5.068, 11.059], [6.63, 6.561, 7.181], [2.725, 1.775, 7.073], [2.504, 6.864, 6.779], [7.392, 6.573, 8.626], [0.322, 9.89, 16.154], [1.423, 0.854, 11.848], [6.528, 4.126, 13.664], [6.426, 0.661, 8.754], [5.556, 0.478, 10.177], [8.965, 4.195, 11.655], [10.016, 9.482, 6.743], [9.395, 3.806, 5.679], [9.112, 3.092, 10.48], [8.528, 5.562, 10.919], [6.878, 8.247, 14.913], [0.58, 0.2, 6.56], [5.488, 2.92, 13.391], [1.262, 1.297, 7.563], [8.175, 3.65, 7.992], [7.003, 2.709, 5.752], [6.526, 3.219, 10.062], [3.151, 3.11, 9.996], [0.353, 3.848, 6.403], [1.536, 0.612, 8.991], [5.041, 6.431, 7.47], [4.386, 0.828, 12.503], [3.737, 4.37, 6.632], [2.451, 7.18, 13.586], [5.783, 1.675, 6.062], [3.136, 2.977, 6.067], [7.847, 3.859, 12.766], [4.432, 2.27, 5.334], [9.596, 6.548, 14.044], [7.929, 3.869, 6.405], [2.967, 4.668, 10.173], [1.71, 10.475, 10.539], [6.676, 9.743, 8.019], [6.801, 7.912, 6.276], [5.627, 1.62, 7.696], [6.175, 0.134, 5.62], [3.752, 7.149, 12.512], [0.434, 5.36, 7.019], [0.163, 8.031, 6.326], [10.17, 8.474, 9.509], [0.621, 9.252, 10.544], [5.812, 5.534, 13.214], [1.119, 8.172, 13.286], [0.928, 6.899, 7.232], [2.892, 5.455, 8.81], [7.207, 5.324, 6.294], [4.719, 10.168, 11.397], [1.437, 4.619, 12.466], [1.705, 5.25, 11.006], [1.714, 5.731, 13.614], [10.257, 2.514, 17.029], [1.59, 0.268, 20.653], [10.335, 8.374, 22.663], [6.861, 6.811, 18.941], [4.867, 1.154, 14.484], [3.338, 1.685, 21.136], [8.551, 6.493, 16.841], [10.185, 1.404, 19.059], [6.839, 0.315, 22.608], [1.652, 1.844, 17.406], [10.336, 6.934, 21.139], [5.806, 9.225, 12.231], [2.39, 3.391, 12.776], [6.99, 7.795, 17.151], [5.086, 8.048, 20.849], [8.427, 1.475, 17.163], [1.73, 0.168, 18.486], [5.322, 1.572, 16.8], [5.087, 9.521, 22.238], [8.598, 5.52, 20.653], [3.337, 0.316, 22.609], [8.584, 8.046, 20.851], [3.518, 2.714, 17.121], [3.569, 1.546, 18.911], [6.896, 4.284, 18.607], [6.833, 8.374, 22.666], [5.087, 2.799, 20.846], [6.838, 5.564, 22.608], [5.087, 4.271, 22.236], [1.49, 5.616, 18.504], [8.016, 9.391, 18.262], [10.34, 5.565, 22.613], [3.337, 5.566, 22.611], [3.338, 8.376, 22.664], [8.598, 0.268, 20.653], [1.589, 5.518, 20.654], [10.339, 0.314, 22.611], [9.994, 5.383, 15.598], [0.962, 6.061, 16.626], [8.587, 2.797, 20.851], [3.292, 6.693, 18.998], [10.282, 6.665, 19.089], [5.036, 4.085, 16.95], [1.586, 8.046, 20.852], [5.147, 6.92, 16.956], [3.792, 8.62, 16.441], [3.336, 6.936, 21.138], [6.835, 6.935, 21.139], [1.587, 9.521, 22.238], [3.041, 7.463, 15.039], [0.306, 3.512, 15.345], [8.794, 4.014, 16.863], [5.092, 0.272, 20.653], [10.339, 3.124, 22.66], [8.588, 9.52, 22.238], [6.835, 3.125, 22.662], [1.59, 2.797, 20.849], [1.59, 4.27, 22.238], [8.745, 5.335, 18.552], [3.339, 3.124, 22.663], [3.443, 9.562, 18.406], [4.926, 5.517, 18.429], [6.836, 1.687, 21.137], [6.871, 0.296, 14.177], [5.686, 9.374, 17.231], [8.59, 4.27, 22.238], [5.16, 0.259, 18.523], [6.921, 1.252, 19.049], [6.871, 3.14, 16.979], [10.338, 1.683, 21.136], [5.088, 5.521, 20.652], [3.038, 4.292, 18.277], [7.089, 9.245, 13.592], [3.219, 2.09, 15.171], [4.827, 2.715, 11.218], [10.094, 8.714, 15.366], [0.104, 0.835, 15.456], [6.965, 3.999, 15.191], [8.602, 0.41, 18.619], [0.059, 4.112, 18.476], [10.366, 9.987, 17.732], [1.339, 1.859, 13.773], [4.272, 9.906, 15.061], [1.895, 9.625, 16.521]]}, "structure_after_r2SCAN": {"cell_angstrom": [10.5, 10.5, 28.0], "elements": "O O O O O Si Si O Si Si Si Si O O O O O O Si O O O Si O Si Si O Si Si O O O O O O Si O O O O Si O O O O Si Si Si O O O Si Si Si O O O O O O O Si O O O Si O O Si Si O O Hf O O O Hf Hf O O O O Hf O O Hf O O Hf O Hf O O O Hf O O O O O Hf Hf O O O O O O O Hf O O O O O O O Hf Hf Hf Hf O O O O O Hf O O Hf Hf O O Hf Hf O O Hf Hf O Hf Hf O O V O Y O O O V O O Y O O", "tags": "000111011101001011000011101100111010001100010100101011000010011110001111122112112121112111222211122221122222211211121122211122222212112112111221111111111111", "positions_angstrom": [[0.65, 7.372, 8.788], [7.923, 1.244, 9.016], [8.606, 9.774, 6.003], [9.024, 9.182, 12.864], [3.305, 9.772, 10.667], [7.749, 6.777, 10.181], [7.054, 9.508, 6.446], [6.332, 6.926, 11.025], [7.978, 2.845, 9.37], [5.117, 6.264, 11.919], [3.577, 5.791, 7.378], [10.204, 8.278, 13.622], [9.646, 9.429, 8.311], [1.666, 3.479, 5.451], [8.82, 8.0, 10.269], [0.365, 2.667, 7.549], [10.421, 4.282, 12.456], [4.422, 5.098, 10.998], [6.63, 6.561, 7.181], [2.725, 1.775, 7.073], [2.504, 6.864, 6.779], [7.392, 6.573, 8.626], [0.502, 9.976, 15.968], [1.496, 0.877, 11.767], [6.645, 4.158, 13.541], [6.426, 0.661, 8.754], [5.528, 0.542, 10.133], [9.064, 4.234, 11.538], [10.016, 9.482, 6.743], [9.395, 3.806, 5.679], [9.218, 3.09, 10.411], [8.636, 5.579, 10.783], [7.112, 8.383, 14.596], [0.58, 0.2, 6.56], [5.626, 2.937, 13.266], [1.262, 1.297, 7.563], [8.175, 3.65, 7.992], [7.003, 2.709, 5.752], [6.608, 3.247, 10.087], [3.143, 3.14, 9.997], [0.353, 3.848, 6.403], [1.536, 0.612, 8.991], [5.041, 6.431, 7.47], [4.388, 0.859, 12.435], [3.737, 4.37, 6.632], [2.559, 7.264, 13.526], [5.783, 1.675, 6.062], [3.136, 2.977, 6.067], [7.941, 3.918, 12.628], [4.432, 2.27, 5.334], [9.678, 6.77, 13.717], [7.929, 3.869, 6.405], [3.0, 4.701, 10.174], [1.742, 10.452, 10.494], [6.676, 9.743, 8.019], [6.801, 7.912, 6.276], [5.627, 1.62, 7.696], [6.175, 0.134, 5.62], [3.832, 7.168, 12.449], [0.434, 5.36, 7.019], [0.163, 8.031, 6.326], [10.184, 8.483, 9.501], [0.646, 9.241, 10.543], [5.862, 5.544, 13.174], [1.31, 8.328, 13.194], [0.928, 6.899, 7.232], [2.892, 5.455, 8.81], [7.207, 5.324, 6.294], [4.724, 10.202, 11.332], [1.493, 4.723, 12.426], [1.769, 5.372, 10.99], [1.707, 5.848, 13.591], [10.558, 2.717, 16.735], [1.903, 0.579, 20.28], [10.647, 8.684, 22.29], [7.153, 7.086, 18.595], [5.106, 1.188, 14.362], [3.65, 1.995, 20.764], [8.798, 6.643, 16.452], [10.464, 1.666, 18.703], [7.152, 0.626, 22.235], [1.942, 2.047, 17.144], [10.648, 7.244, 20.767], [5.902, 9.304, 12.078], [2.512, 3.542, 12.691], [7.293, 7.98, 16.782], [5.399, 8.358, 20.476], [8.744, 1.602, 16.805], [2.012, 0.372, 18.178], [5.609, 1.701, 16.472], [5.4, 9.832, 21.865], [8.91, 5.83, 20.281], [3.649, 0.626, 22.236], [8.896, 8.356, 20.479], [3.795, 2.927, 16.846], [3.9, 1.797, 18.588], [7.248, 4.562, 18.347], [7.146, 8.684, 22.293], [5.399, 3.11, 20.473], [7.151, 5.875, 22.236], [5.4, 4.581, 21.864], [1.762, 5.886, 18.114], [8.193, 9.657, 17.948], [10.652, 5.875, 22.24], [3.65, 5.877, 22.238], [3.65, 8.686, 22.291], [8.91, 0.578, 20.281], [1.902, 5.829, 20.281], [10.652, 0.624, 22.238], [10.217, 5.499, 15.16], [1.075, 6.22, 16.275], [8.9, 3.107, 20.478], [3.596, 7.014, 18.554], [10.587, 6.97, 18.718], [5.378, 4.189, 16.801], [1.899, 8.357, 20.48], [5.496, 7.032, 16.568], [4.024, 8.675, 16.309], [3.648, 7.246, 20.766], [7.147, 7.246, 20.767], [1.9, 9.831, 21.866], [3.19, 7.494, 14.965], [0.609, 3.622, 15.047], [9.098, 4.171, 16.579], [5.404, 0.583, 20.28], [10.651, 3.434, 22.288], [8.9, 9.83, 21.866], [7.148, 3.436, 22.289], [1.902, 3.107, 20.476], [1.902, 4.58, 21.865], [9.084, 5.583, 18.19], [3.652, 3.435, 22.29], [3.735, 9.839, 18.132], [5.251, 5.741, 18.095], [7.149, 1.997, 20.765], [7.074, 0.428, 13.914], [5.921, 9.481, 16.971], [8.903, 4.581, 21.865], [5.487, 0.468, 18.174], [7.21, 1.633, 18.659], [7.2, 3.259, 16.839], [10.651, 1.994, 20.764], [5.401, 5.831, 20.279], [3.294, 4.576, 17.88], [7.292, 9.394, 13.294], [3.472, 2.192, 14.976], [4.865, 2.734, 11.135], [10.176, 8.882, 15.158], [0.376, 0.939, 15.292], [7.186, 4.043, 15.027], [8.916, 0.621, 18.281], [0.368, 4.364, 18.203], [10.552, 10.144, 17.552], [1.646, 1.87, 13.632], [4.412, 9.955, 14.903], [2.051, 9.649, 16.369]]}, "run_times": ["melt and quench of 2 cells with the learned potential PET-MAD, 64 runs (156 atoms): 1,928 to 7,287 s each on 4 vCPUs (AMD EPYC, Intel Xeon).", "r²SCAN relaxation, 128 runs (156 atoms): 80 to 894 s each on 16 vCPUs (AMD EPYC, Intel Xeon).", "HSE06 single point, 4 runs (156 atoms): 507 to 569 s each on 16 vCPUs (AMD EPYC)."]}